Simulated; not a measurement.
{"formula": "YNbO4", "space_group": "I4_1/a", "property": "point defect", "of": {"defect": "Nb on Y's site"}, "method": {"name": "HSE06 supercell at one k-point, with the atoms held where r²SCAN left them after a search in PBEsol, and corrected for its size", "program": "VASP 6.6.1, with our DFT code for the band gap and the permittivities, and pydefect 0.10.1 for the correction", "known_error": "This sort of defect wasn't checked systematically, but donors' levels deeper than 0.1 eV were 0.3 eV from measured ones on average, and anion vacancies' 0.5 eV."}, "notes": ["Charges from +2 to −2 were calculated, in a supercell of 60 atoms whose images lie 9.9 Å apart. There, at one mean-value k-point, away from Γ, VASP relaxed 17 defect structures with PBEsol, and then, with r²SCAN, the best at each charge that the defect held. A relaxation stops, often at its first step in the second functional, once it is predicted to gain under 4 meV more in the first or 8 meV in the second, and that gain is counted. One that runs out of steps may have up to 50 meV left. The size correction (after Kumagai and Oba) uses a static permittivity of 14 to 21 by axis.", "Where Nb has a partly filled d or f shell, its levels are less sure, since its structures and spins are r²SCAN's, and a hybrid too can misplace such a shell.", "Each charge's spin was chosen in PBEsol, at a k-point that splits degenerate levels, so a higher one may be the true one. Places off the site weren't searched at a charge of +2, and so small an ion may lie lower at one. Only the nearest neighbours are listed, so longer bonds may be left out.", "In such a compound of Nb, HSE06's gap may be too wide as well as too narrow, and the levels' depths err with it.", "The remaining notes are on the crystal's structure and ground state.", "A measured crystal that otherwise matches it is reported with a distortion to a lower symmetry, which the calculated one lacks.", "In a wide-gap oxide of Ti, V, Nb, Ta, Mo or W, the gap in r²SCAN is typically 0 to 15% below the measured edge of absorption, by our tests."], "caution": "Some of these results are doubtful; see the notes after them.", "structure": {"origin_choice": 2, "cell": {"a": 5.198, "c": 10.983}, "sites": [["Y", "4a", 0, 0.25, 0.125], ["Nb", "4b", 0, 0.25, 0.625], ["O", "16f", 0.1774, 0, 0.2853]], "relaxed_in": "r²SCAN", "starting_structure": "a calculated one from the Materials Project"}, "values": {"host_band_gap_eV": 5.46, "stable_charges": null, "transition_levels": [{"charges": "+2/+1", "above_valence_band_eV": 3.32, "below_conduction_band_eV": 2.13}, {"charges": "+1/0", "above_valence_band_eV": 4.1, "below_conduction_band_eV": 1.36}, {"charges": "0/-1", "above_valence_band_eV": null, "below_conduction_band_eV": null}]}, "ground_state": {"method": "r²SCAN", "program": "our DFT code", "energy_above_hull_meV_per_atom": 0, "magnetic_order": "none"}, "notes_on_the_results": {"notes": ["VASP then ran HSE06 on four of the defect's structures and on the perfect cell, with the atoms held. Those are the states that were stable in r²SCAN or might become so, and the hybrid hasn't tested any other charge. The valence-band top is the perfect cell's highest level, moved by r²SCAN's step from its k-point to the true top, and the gap of 5.5 eV is HSE06's by our DFT code.", "A carrier is widely spread in the hybrid. In so small a cell its exchange with itself and the size correction then make its level too deep, so that isn't settled.", "As the Fermi level rises through the gap, the defect's charge seems to go from +2 to +1, then 0, then −1. (+2/+1) lies 3.32 eV above the valence-band top and 2.13 eV below the conduction-band bottom. (+1/0) lies 4.10 eV above the valence-band top and 1.36 eV below the conduction-band bottom. (0/−1) isn't settled, and came out 5.04 eV above the valence-band top and 0.42 eV below the conduction-band bottom.", "Counting from the valence-band top, the study from r²SCAN's energies, in the same gap, has (+2/+1) at 3.47 eV; (+1/0) at 4.06 eV; (0/−1) at 4.86 eV. Not all of that study's levels are settled.", "At a charge of +2, it has 8 O at 2.01 to 2.34 Å, where Y had 8 O at 2.34 to 2.37 Å. At a charge of +1, with one unpaired electron and 88% of the atoms' spin on one Nb, it has 8 O at 2.13 to 2.30 Å, where Y had 8 O at 2.34 to 2.37 Å. At a charge of 0, with two unpaired electrons and 81% of the atoms' spin on one Nb, it has 8 O at 2.19 to 2.37 Å, where Y had 8 O at 2.34 to 2.37 Å. At a charge of −1, with three unpaired electrons and 80% of the atoms' spin on two Nb, it has 8 O at 2.17 to 2.39 Å, where Y had 8 O at 2.34 to 2.37 Å.", "At a charge of −1, HSE06 leaves a force of 1.5 eV/Å, net of any in the perfect cell, on an atom, so that state might gain up to some tenths of an eV by relaxing. At a charge of −1 a carrier has a wide orbital, which in so small a cell gains up to 0.18 eV too much by exchange with itself, so it may be bound that much less.", "Another form of this crystal is 3 meV per atom lower, so this one may be unstable to a distortion that this supercell can't hold."]}, "run_times": {"this_property": ["Our DFT code, r²SCAN single point (12 atoms, 75 k-points): 5 s on 4 vCPUs (AMD EPYC).", "Our DFT code, HSE06 single point with band energies (12 atoms, 32 k-points, bands at 3 k-points): 29 s on 16 vCPUs (AMD EPYC).", "Our DFT code, r²SCAN single point with band energies (12 atoms, 128 k-points, bands at 4 k-points): 8 s on 4 vCPUs (AMD EPYC).", "Our DFT code, r²SCAN DFPT Γ-point phonons, permittivity and Born charges with their ground state (12 atoms, 75 k-points, further k-points of its own for the field's response): 14 s on 16 vCPUs (AMD EPYC).", "pydefect, finite-size charge corrections, 18 runs: 2 to 3 s each on 4 vCPUs, summing to 43 s.", "Its runs, timed or not, include those on the perfect crystal, and the semilocal search for the defect's structures."]}}